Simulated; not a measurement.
{"film": "amorphous Sc₂O₃", "gas": "O₂", "method": "Plane-wave PAW DFT in VASP 6.6.1, at Γ, in fixed periodic cells with one neutral molecule or atom of the gas. The learned potential PET-MAD-S 1.6, with D3, proposed the sites and paths, and chose the optimiser's steps. It knows no spin, so it was shown N₂ in place of O₂. The search can therefore miss places where O₂ takes an electron from the film or reacts with it. Any structure here was then relaxed on r²SCAN+rVV10's own forces, with a cutoff of 400 eV and VASP's standard PAW datasets for most non-metals. Those settings also gave the vibrations, and leave multiple bonds such as N₂'s about 1% too long. Energies are single points at those structures, with more accurate datasets and a cutoff of 600 eV, in r²SCAN+rVV10, rev-vdW-DF2, PBE0-D3(BJ) and r²SCAN. The last lacks long-range dispersion, and any of them may prefer another site or path than the first's. O₂ is held in its triplet. Energies have no zero-point or thermal term, unless they say so.", "cells": "The film is modelled by 6 periodic cells, with no surface, which were chosen from 11 for a low energy and a wide gap. First the learned potential PET-MAD-S 1.6 quenched them from the melt at a median of about 300 K/ps, with springs to keep hot anions from pairing. r²SCAN, in an earlier build of our DFT code, then aged each by keeping whichever of over 100 local disturbances lowered it, and r²SCAN+rVV10 relaxed it to zero stress. This case tried 5 of them, with their atoms relaxed again in VASP.", "check_against_measurements": "This case has no verdict of its own. r²SCAN+rVV10's medians, with zero-point energy, were compared with measurements by marks that were set beforehand. For He, Ne, H₂, O₂, Ar and N₂ in plain, melt-quenched amorphous SiO₂ they're 0.07 eV from silica glass's heats of solution on average, and five bind too strongly. That passes the mark of 0.1 eV, but is 64% of their mean size, so it shows little more than that they're small. SiO₂ of ordinary density that was built by bond switching does the same.", "known_errors": "These are in r²SCAN+rVV10, with percentages of the values' mean size. A case's cells scatter by 0.12 eV (33%) on average, as a standard deviation, so a median of five is itself rough. In cells of 22 films, nearly all of light elements, eight k-points, relaxing at the final settings, or single points in a second code (our DFT code) each moved the value by at most 0.006 eV (under 2%) on average, as did eight copies of the cell with one molecule, in the learned potential. A harder search from another seed found a site more than 0.05 eV lower in 1 of 30 cells, by 0.38 eV (57% of that one).", "film_alone": {"atoms_in_a_cell": {"O": 63, "Sc": 42}, "density_g_per_cm3": 3.84, "median_gap_at_Γ_eV": {"r²SCAN+rVV10": 4.22, "rev-vdW-DF2": 3.73, "PBE0-D3(BJ)": 6.22, "r²SCAN": 4.23}}, "definitions": "A cell's energy of solution is that of moving one molecule or atom from the vacuum to the lowest site found in that cell, and is negative where it binds. The gas has to stay whole, with no new covalent bond, though it may bind to a metal's ion, and H₂O, NH₃, HF and H₂ to any cation. The potential relaxed it from dozens of starts in each cell, and r²SCAN+rVV10 from the lowest few of those. A real film also has rare sites that cells so small lack, which could hold the first of a gas more tightly. The gas's vibrations are harmonic, with the film held. One whose force constant is negative or under 0.05 eV/Å² is listed as soft, and is raised to that wherever it's used. The film's strain energy is that of its atoms as they stand, with the gas taken away, minus the relaxed film's. Two of the film's atoms count as bonded up to 0.33 Å beyond their covalent radii's sum, but not a metal to a metal, Si or Ge, nor two cations that only share an edge. A bond is listed as broken or made only if their distance also changes by more than 0.5 Å.", "cells_with_a_value": 5, "doubts": ["Some of these results are doubtful; see the notes after them."], "free_gas_in_r²SCAN+rVV10": {"bonds_Å": [1.224], "wavenumbers_per_cm": [1640]}, "median_energy_of_solution_eV": {"r²SCAN+rVV10": 1.32, "rev-vdW-DF2": 1.33, "PBE0-D3(BJ)": 1.9, "r²SCAN": 1.67}, "methods_with_dispersion_agree": {"on_the_sign": true, "spread_eV": 0.58, "as_a_percent_of_r²SCAN+rVV10's": 44}, "r²SCAN+rVV10's_median_with_the_gas's_zero-point_energy_eV": 1.38, "by_cell": {"cell 1": {"energy_above_the_free_gas_eV": {"r²SCAN+rVV10": 1.73, "rev-vdW-DF2": 1.76, "PBE0-D3(BJ)": 2.15, "r²SCAN": 2.07}, "r²SCAN+rVV10": {"zero-point_energy_above_the_free_gas's_eV": 0.05, "gas's_wavenumbers_per_cm": [170, 230, 240, 260, 390, 1140], "gas's_bonds_Å": [1.347], "nearest_contacts_Å": "O···Sc 2.15, O···Sc 2.49, O···O 2.50, O···O 2.69, O···O 2.70, O···Sc 2.70", "gas's_Bader_charge": -0.86, "gas's_share_of_its_free_spin": 0.46, "from_its_centre_to_the_untouched_film's_nearest_atom_Å": 1.09, "film's_largest_move_Å": "O 1.41", "film's_strain_energy_eV": 2.96, "film's_bonds_changed": {"broken": {"Sc–O": 3}, "made": {"Sc–O": 2}}, "gas's_atoms_from_its_centre_Å": "O 0.10 0.31 0.59; O -0.10 -0.31 -0.59", "film's_atoms_within_4_Å_of_that_centre": "Sc -0.10 -1.71 1.31; O -2.36 0.55 0.05; O 2.57 0.00 -0.58; Sc -1.41 1.56 -1.60; O 0.35 2.42 -1.10; Sc -2.12 1.08 1.93; O 1.52 -1.02 2.48; Sc 1.83 0.56 -2.45; Sc -2.69 -1.32 -0.83; O -1.08 -0.33 2.93; O 0.75 -3.07 -0.06; O -1.84 -2.57 0.50; O 2.04 2.02 1.45; Sc 2.89 0.24 1.48; Sc 0.56 3.14 0.75; O -0.06 0.58 -3.26; O -1.20 -2.37 -2.31; Sc 0.81 -2.73 -2.14; O -1.01 2.75 2.11; O -2.65 -0.01 -2.45; O 2.19 -1.41 -2.75; O -2.38 3.05 -0.66; O 2.96 2.08 -1.59"}}, "cell 2": {"energy_above_the_free_gas_eV": {"r²SCAN+rVV10": 1.36, "rev-vdW-DF2": 1.34, "PBE0-D3(BJ)": 2.03, "r²SCAN": 1.71}, "r²SCAN+rVV10": {"zero-point_energy_above_the_free_gas's_eV": 0.06, "gas's_wavenumbers_per_cm": [200, 230, 290, 350, 410, 1120], "gas's_bonds_Å": [1.306], "nearest_contacts_Å": "O···O 2.22, O···Sc 2.23, O···Sc 2.31, O···Sc 2.31, O···O 2.33, O···Sc 2.39", "gas's_Bader_charge": -0.6, "gas's_share_of_its_free_spin": 0.65, "from_its_centre_to_the_untouched_film's_nearest_atom_Å": 2.09, "film's_largest_move_Å": "O 0.40", "film's_strain_energy_eV": 0.76, "film's_bonds_changed": "none", "gas's_atoms_from_its_centre_Å": "O 0.35 -0.30 0.46; O -0.35 0.30 -0.46", "film's_atoms_within_4_Å_of_that_centre": "Sc 1.84 1.36 -0.12; O 1.34 0.38 -1.91; O 0.81 1.64 1.64; Sc -1.03 2.17 0.72; O -1.86 -1.67 -0.26; Sc 0.00 -2.49 0.76; O 1.17 -2.33 -0.91; O -2.29 0.72 1.57; Sc -2.43 -0.12 -1.57; O 0.39 2.79 -0.77; O -2.15 1.82 -1.38; O 1.49 -1.58 2.27; O -0.97 -1.02 -2.85; Sc 0.98 -1.44 -2.71; O -1.34 -2.00 2.38; Sc -2.96 -1.23 1.36; O 3.53 0.46 0.47; Sc -0.76 2.77 -2.51; Sc 0.06 -1.26 3.75"}}, "cell 3": {"energy_above_the_free_gas_eV": {"r²SCAN+rVV10": 0.54, "rev-vdW-DF2": 0.57, "PBE0-D3(BJ)": 1.11, "r²SCAN": 0.9}, "r²SCAN+rVV10": {"zero-point_energy_above_the_free_gas's_eV": 0.05, "gas's_wavenumbers_per_cm": [120, 200, 230, 270, 320, 1310], "gas's_bonds_Å": [1.265], "nearest_contacts_Å": "O···Sc 2.38, O···O 2.43, O···Sc 2.48, O···Sc 2.50, O···O 2.51, O···O 2.54", "gas's_Bader_charge": -0.4, "gas's_share_of_its_free_spin": 0.79, "from_its_centre_to_the_untouched_film's_nearest_atom_Å": 2.32, "film's_largest_move_Å": "O 0.16", "film's_strain_energy_eV": 0.25, "film's_bonds_changed": "none", "gas's_atoms_from_its_centre_Å": "O 0.20 0.55 -0.24; O -0.20 -0.55 0.24", "film's_atoms_within_4_Å_of_that_centre": "O -0.35 -0.69 -2.36; Sc -1.87 0.71 -1.60; O 1.69 -0.04 2.01; O -2.61 -0.32 0.09; Sc 2.49 0.92 0.30; O 2.45 -1.05 -0.37; O -1.66 2.26 -0.04; O -1.21 0.63 2.58; Sc 1.50 -2.12 1.34; Sc 1.31 -1.87 -1.91; Sc -1.93 -1.23 1.91; O 1.45 2.51 1.27; O -0.14 -2.02 2.52; Sc 0.58 1.52 2.87; O 0.81 -3.27 -0.38; Sc -0.21 3.52 0.59; O -0.77 1.87 -2.96; Sc -2.84 1.74 1.75; O 2.19 -0.24 -3.15; O -2.48 -2.87 0.82; O 2.83 2.47 -1.30"}}, "cell 4": {"energy_above_the_free_gas_eV": {"r²SCAN+rVV10": 0.61, "rev-vdW-DF2": 0.65, "PBE0-D3(BJ)": 1.12, "r²SCAN": 0.97}, "r²SCAN+rVV10": {"zero-point_energy_above_the_free_gas's_eV": 0.05, "gas's_wavenumbers_per_cm": [140, 170, 220, 230, 290, 1390], "gas's_bonds_Å": [1.248], "nearest_contacts_Å": "O···O 2.40, O···O 2.48, O···Sc 2.49, O···O 2.51, O···Sc 2.51, O···O 2.55", "gas's_Bader_charge": -0.3, "gas's_share_of_its_free_spin": 0.85, "from_its_centre_to_the_untouched_film's_nearest_atom_Å": 2.02, "film's_largest_move_Å": "O 1.13", "film's_strain_energy_eV": 0.34, "part_of_that_which_stays_once_the_film_is_relaxed_without_the_gas_eV": 0.08, "film's_bonds_changed": {"broken": {"Sc–O": 1}, "made": {"Sc–O": 2}}, "gas's_atoms_from_its_centre_Å": "O -0.44 0.44 -0.06; O 0.44 -0.44 0.06", "film's_atoms_within_4_Å_of_that_centre": "O -1.80 -1.16 -1.38; O -1.94 -0.95 1.61; O 2.48 1.24 0.11; O 0.69 -1.29 2.41; Sc 2.47 -0.30 -1.37; Sc 0.01 2.31 -1.68; Sc 2.33 -0.03 1.76; O -0.79 2.81 0.11; O 1.46 -2.01 -1.67; O 1.14 0.76 -2.71; Sc -3.04 -0.43 0.01; O 1.07 1.33 2.67; Sc -0.70 0.14 3.16; Sc -0.52 -2.73 -1.72; O 3.04 -1.35 0.39; Sc -0.69 -2.82 1.80; O -1.33 1.60 -2.91; Sc 0.04 2.99 2.02; O -1.67 1.96 2.63; O -3.29 1.60 -0.51; O -1.21 -3.68 0.05; Sc -0.57 0.02 -3.91"}}, "cell 5": {"energy_above_the_free_gas_eV": {"r²SCAN+rVV10": 1.32, "rev-vdW-DF2": 1.33, "PBE0-D3(BJ)": 1.9, "r²SCAN": 1.67}, "r²SCAN+rVV10": {"zero-point_energy_above_the_free_gas's_eV": 0.06, "gas's_wavenumbers_per_cm": [220, 290, 310, 340, 380, 1110], "gas's_bonds_Å": [1.351], "nearest_contacts_Å": "O···Sc 2.21, O···Sc 2.21, O···Sc 2.22, O···Sc 2.32, O···O 2.39, O···O 2.49", "gas's_Bader_charge": -0.96, "gas's_share_of_its_free_spin": 0.41, "from_its_centre_to_the_untouched_film's_nearest_atom_Å": 1.01, "film's_largest_move_Å": "O 1.58", "film's_strain_energy_eV": 2.93, "film's_bonds_changed": {"broken": {"Sc–O": 7}, "made": {"Sc–O": 7}}, "gas's_atoms_from_its_centre_Å": "O -0.67 0.07 0.00; O 0.67 -0.07 0.00", "film's_atoms_within_4_Å_of_that_centre": "Sc 1.03 1.65 1.34; O 0.06 2.41 -0.44; Sc -1.90 -1.12 -1.42; Sc 2.10 0.48 -1.59; Sc -1.96 0.09 1.92; O 0.38 -2.75 0.37; O -2.34 -1.54 0.52; O -0.20 0.69 2.80; O 0.45 0.80 -2.80; Sc 2.05 -1.93 1.07; O 2.26 -0.11 2.07; O 2.70 1.69 0.02; Sc -1.02 2.08 -2.23; O -2.64 1.64 0.86; O -0.51 -1.96 -2.56; O 3.15 -0.93 -0.42; O -2.55 0.65 -2.06; Sc -1.28 -3.12 1.39; O -0.26 3.32 2.18"}}}, "notes_on_the_results": {"doubts": ["At cell 1's lowest site, the gas has taken 0.9 of an electron, so it's partly an ion, which semilocal functionals tend to favour.", "At cell 1's lowest site, some of the gas's spin has passed to the film.", "At cell 2's lowest site, the gas has taken 0.6 of an electron, so it's partly an ion, which semilocal functionals tend to favour.", "At cell 2's lowest site, some of the gas's spin has passed to the film.", "At cell 3's lowest site, the gas has taken 0.4 of an electron, so it's partly an ion, which semilocal functionals tend to favour.", "At cell 3's lowest site, some of the gas's spin has passed to the film.", "At cell 5's lowest site, the gas has taken 1.0 of an electron, so it's partly an ion, which semilocal functionals tend to favour.", "At cell 5's lowest site, some of the gas's spin has passed to the film."]}, "run_times": ["r²SCAN+rVV10 relaxation and vibrations of the free gas, in VASP (2 atoms): 442 s on 16 vCPUs (AMD EPYC).", "single points in r²SCAN+rVV10, then rev-vdW-DF2, then r²SCAN, then PBE0-D3(BJ), in VASP, 15 runs (2 to 107 atoms): 340 to 13,142 s each on 16 vCPUs (AMD EPYC, Intel Xeon).", "r²SCAN+rVV10 relaxation of the film alone, in VASP, 13 runs (105 atoms): 303 to 2,217 s each on 16 vCPUs (AMD EPYC, Intel Xeon).", "the search for sites and paths with the learned potential PET-MAD-S 1.6, 5 runs (107 atoms): 7,061 to 10,264 s each on 16 vCPUs (AMD EPYC, Intel Xeon).", "r²SCAN+rVV10 relaxation of the gas at a site, in VASP, 14 runs (107 atoms): 874 to 6,602 s each on 16 vCPUs (AMD EPYC, Intel Xeon).", "r²SCAN+rVV10 search for the saddle at a top, in VASP, 51 runs (107 atoms): 1,816 to 20,278 s each on 16 vCPUs (AMD EPYC, Intel Xeon).", "r²SCAN+rVV10 relaxations from both sides of the highest top, in VASP, 4 runs (107 atoms): 5,061 to 9,212 s each on 16 vCPUs (AMD EPYC).", "single points in r²SCAN+rVV10, in VASP, 9 runs (105 atoms): 341 to 726 s each on 16 vCPUs (AMD EPYC, Intel Xeon).", "r²SCAN+rVV10 vibrations of the gas in the held film, in VASP, 9 runs (107 atoms): 2,135 to 4,758 s each on 16 vCPUs (AMD EPYC, Intel Xeon)."]}